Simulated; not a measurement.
{"formula": "Cu3O2(SO4)", "space_group": "P2_1", "property": "magnetic ordering temperature, exchange couplings and magnons", "method": {"name": "r²SCAN+U (U = 3 eV on Cu) fit to collinear orders' energies, with a classical Monte Carlo", "program": "The DFT code and UppASD 6.0.2", "known_error": "Our tests had too few crystals with such spins to give its error."}, "notes": ["The couplings are from the energies of collinear orders, with the relaxed crystal held. 22 runs were made, in cells of up to 80 atoms. The k-meshes have 12 to 24 points.", "Without a U, this fit gave KCuF₃ five times its measured temperature, so with spins on Cu its temperatures may be far too high.", "The Curie–Weiss temperature is much rougher than an ordering temperature, and can have the wrong sign where couplings compete.", "A coupling's neighbours are the number of such pairs that an atom of its first site has, on average.", "With the same couplings, quantum spins S would have mean-field and Curie–Weiss temperatures (S + 1)/S times as large as these classical ones.", "With a U the couplings and magnons may still be too strong. Classical spins order too low, which can hide that in the temperature.", "An element's sites are numbered as they come in the structure.", "The remaining notes are on the crystal's structure and ground state.", "In our tests on ten oxides and oxychlorides of divalent Cu, the gap in r²SCAN with a U missed measured ones by 0.4 eV on average, and was from 1.0 too narrow to 0.4 too wide.", "r²SCAN+U can choose the wrong magnetic order, or give one to a crystal that really has none."], "caution": "Some of these results are doubtful; see the notes after them.", "values": {"neel_temperature_K": 76, "mean_field_temperature_K": 230, "curie_weiss_temperature_K": -227, "model_keeps_the_order": true, "magnon_bandwidth_meV": 143, "fastest_magnon_speed_km_per_s": 43, "mean_spins_with_what_they_induce_μB": {"Cu1": 1.0, "Cu2": 1.0, "Cu3": 1.0}, "chief_couplings": [{"pair": "Cu1–Cu1", "distance_Å": 2.71, "neighbours": 2, "spins": "opposed", "J_meV": 4.9}, {"pair": "Cu1–Cu2", "distance_Å": 2.72, "neighbours": 1, "spins": "parallel", "J_meV": 6.3}, {"pair": "Cu1–Cu2", "distance_Å": 3.33, "neighbours": 1, "spins": "opposed", "J_meV": -16.0}, {"pair": "Cu1–Cu2", "distance_Å": 3.65, "neighbours": 1, "spins": "opposed", "J_meV": -19.9}, {"pair": "Cu1–Cu3", "distance_Å": 2.74, "neighbours": 1, "spins": "parallel", "J_meV": 4.3}, {"pair": "Cu1–Cu3", "distance_Å": 3.47, "neighbours": 1, "spins": "opposed", "J_meV": -7.2}, {"pair": "Cu1–Cu3", "distance_Å": 3.6, "neighbours": 1, "spins": "opposed", "J_meV": -26.8}, {"pair": "Cu2–Cu3", "distance_Å": 3.29, "neighbours": 1, "spins": "opposed", "J_meV": -4.9}, {"pair": "Cu2–Cu3", "distance_Å": 3.47, "neighbours": 1, "spins": "opposed", "J_meV": -15.7}, {"pair": "Cu2–Cu3", "distance_Å": 3.82, "neighbours": 1, "spins": "opposed", "J_meV": -2.5}, {"pair": "Cu2–Cu3", "distance_Å": 4.56, "neighbours": 1, "spins": "parallel", "J_meV": -10.5}]}, "structure": {"cell": {"a": 6.213, "b": 5.168, "c": 7.09, "beta": 102.35}, "sites": [["Cu", "2a", 0.0474, 0, 0.4677], ["Cu", "2a", 0.1292, 0.9587, 0.8593], ["Cu", "2a", 0.3931, 0.4821, 0.7009], ["S", "2a", 0.341, 0.5178, 0.1582], ["O", "2a", 0.124, 0.6158, 0.0368], ["O", "2a", 0.1405, 0.2418, 0.6794], ["O", "2a", 0.1788, 0.7418, 0.6536], ["O", "2a", 0.3073, 0.2602, 0.2367], ["O", "2a", 0.4082, 0.7018, 0.3221], ["O", "2a", 0.4993, 0.0134, 0.966]], "relaxed_in": "r²SCAN+U (U = 3 eV on Cu)", "starting_structure": "a calculated one from the Alexandria database"}, "ground_state": {"method": "r²SCAN+U", "program": "dft", "energy_above_hull_meV_per_atom": 79, "magnetic_order": "antiferromagnetic"}, "notes_on_the_results": {"notes": ["They are fitted to E = −Σ J e·e over pairs of unit vectors, so a positive J favours parallel spins. There are 16 couplings, out to 4.9 Å, which take in those of longer bonds. Of the couplings, 5 are too small to tell from none, and taken as none. The fit misses the energies by 0.91 meV per spin, where those energies span 59 meV per spin. So large a misfit could hide weak couplings that matter, so the results are rough.", "All of one atom's couplings add up to: Cu1 +70.8, Cu2 +54.9, Cu3 +51.0 meV. In such a sum each counts as positive where it favours this order. In the model, parallel spins lie 59 meV per spin above this order, with the structure held.", "In the model this order is stable against every small turn, so no spiral, canting or other order lies lower.", "In one direction its order has next to no stiffness, since its layers or chains are hardly coupled or since couplings cancel, and a lone layer or chain of such spins never quite orders. So the Monte Carlo's figure is only an estimate: the temperature at which the order spreads across the finite sample that was simulated, or across one of its layers. Whether and where the real crystal orders would depend on its anisotropy and on quantum fluctuations, which are left out.", "The magnons are from linear spin-wave theory without anisotropy. The long waves' speed in the slowest direction couldn't be settled.", "The remaining notes are on the crystal's structure and ground state.", "The crystal's relaxation began in space group Cmc2_1 with 20 atoms in the primitive cell, and didn't keep that symmetry."]}, "run_times": {"this_property": ["r²SCAN+U single point, 22 runs (spin-polarised): from 18 s (40 atoms, 24 k-points) to 75 s (80 atoms, 12 k-points) on 16 vCPUs (AMD EPYC), summing to 15 min.", "UppASD, classical Heisenberg Monte Carlo temperature scan with the model's ground state and spin waves (12 spins and 44 couplings per cell, supercells of some thousands of spins): 48 s on 16 vCPUs (Intel Xeon).", "Together these used 4.2 vCPU-hours."]}}